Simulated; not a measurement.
{"formula": "RbMnF4·H2O", "space_group": "C2/c", "property": "infrared spectrum", "method": {"name": "r²SCAN+U (U = 1.7 eV on Mn), from the harmonic vibrations at Γ and the Born charges, with those charges from Berry phases, and with the electronic permittivity in HSE06", "program": "dft", "known_error": "In our tests of r²SCAN on 200 measured infrared and Raman lines of 41 crystals, half of the frequencies were within 1.6% and nine in ten within 7%, soft ones worst, but no intensity was compared with a measurement; none of those tests was on a magnet."}, "notes": ["In our tests HSE06's electronic permittivity was 5% below the measured one in MnO, and 7 to 25% below PBEsol+U's in four oxides.", "By symmetry, the optical modes are 25Ag + 26Bg, seen in Raman spectra alone; and 27Au + 27Bu, seen in infrared spectra alone.", "Only a few kinds of bond are examined in naming a mode's motion, so it may also stretch others.", "The lines are at their harmonic, transverse frequencies. Stability away from Γ wasn't calculated. Intensities are areas, averaged over directions and for a mole of the formula as it's written. A relative one has the largest as 100, and is null where symmetry forbids the line. Brackets give the direction of the field that is absorbed. Only the main shares of the kinetic energy are given.", "Harmonic stretches of bonds to H lie several per cent above the real ones.", "The remaining notes are on the crystal's structure and ground state.", "In our tests on five chlorides and bromides, the gap in r²SCAN with a U was up to 1.5 eV too narrow. We have tested no fluoride, whose gap may be several eV too narrow.", "r²SCAN+U can choose the wrong magnetic order, or give one to a crystal that really has none."], "structure": {"cell": {"a": 13.771, "b": 6.502, "c": 10.484, "beta": 103.27}, "sites": [["Rb", "8f", 0.0787, 0.2409, 0.4355], ["Mn", "4c", 0.25, 0.25, 0], ["Mn", "4e", 0, 0.7459, 0.25], ["O", "8f", 0.2365, 0.3232, 0.198], ["H", "8f", 0.1819, 0.4174, 0.2008], ["H", "8f", 0.2039, 0.1127, 0.7486], ["F", "8f", 0.0701, 0.4578, 0.6853], ["F", "8f", 0.073, 0.0518, 0.6899], ["F", "8f", 0.1046, 0.2457, 0.9383], ["F", "8f", 0.2503, 0.0216, 0.5381]], "relaxed_in": "r²SCAN+U (U = 1.7 eV on Mn)", "starting_structure": "a calculated one from the Materials Project"}, "values": {"infrared_active_lines": 54, "strongest_line_cm-1": 3586, "its_intensity_km_per_mol": 1206, "total_intensity_km_per_mol": 4078, "highest_polar_longitudinal_frequency_cm-1": 3621, "lines": [{"frequency_cm-1": 44, "symmetry": "Bg", "relative_intensity": null, "raman_active": true, "kinetic_energy": "Rb 50%, F 42%"}, {"frequency_cm-1": 46, "symmetry": "Bu (⊥ b)", "relative_intensity": 0, "raman_active": false, "kinetic_energy": "Rb 54%, F 37%"}, {"frequency_cm-1": 53, "symmetry": "Au (∥ b)", "relative_intensity": 0, "raman_active": false, "kinetic_energy": "Rb 72%, F 17%"}, {"frequency_cm-1": 53, "symmetry": "Bg", "relative_intensity": null, "raman_active": true, "kinetic_energy": "Rb 71%, F 18%"}, {"frequency_cm-1": 57, "symmetry": "Bu (⊥ b)", "relative_intensity": 1, "raman_active": false, "kinetic_energy": "Rb 34%, F 30%, Mn 24%"}, {"frequency_cm-1": 59, "symmetry": "Ag", "relative_intensity": null, "raman_active": true, "kinetic_energy": "Rb 77%, F 18%"}, {"frequency_cm-1": 68, "symmetry": "Ag", "relative_intensity": null, "raman_active": true, "kinetic_energy": "Rb 96%"}, {"frequency_cm-1": 73, "symmetry": "Ag", "relative_intensity": null, "raman_active": true, "kinetic_energy": "F 53%, O 19%"}, {"frequency_cm-1": 75, "symmetry": "Bg", "relative_intensity": null, "raman_active": true, "kinetic_energy": "F 74%, Rb 16%"}, {"frequency_cm-1": 79, "symmetry": "Au (∥ b)", "relative_intensity": 0, "raman_active": false, "kinetic_energy": "Rb 77%"}, {"frequency_cm-1": 81, "symmetry": "Bu (⊥ b)", "relative_intensity": 0, "raman_active": false, "kinetic_energy": "F 44%, Rb 27%, Mn 18%"}, {"frequency_cm-1": 83, "symmetry": "Bg", "relative_intensity": null, "raman_active": true, "kinetic_energy": "Rb 52%, F 36%"}, {"frequency_cm-1": 89, "symmetry": "Au (∥ b)", "relative_intensity": 3, "raman_active": false, "kinetic_energy": "Rb 53%, F 26%"}, {"frequency_cm-1": 89, "symmetry": "Bg", "relative_intensity": null, "raman_active": true, "kinetic_energy": "Rb 34%, F 34%, O 19%"}, {"frequency_cm-1": 92, "symmetry": "Bu (⊥ b)", "relative_intensity": 0, "raman_active": false, "kinetic_energy": "F 45%, Rb 37%"}, {"frequency_cm-1": 94, "symmetry": "Ag", "relative_intensity": null, "raman_active": true, "kinetic_energy": "Rb 45%, F 37%"}, {"frequency_cm-1": 95, "symmetry": "Au (∥ b)", "relative_intensity": 0, "raman_active": false, "kinetic_energy": "Mn 29%, Rb 28%, F 28%"}, {"frequency_cm-1": 95, "symmetry": "Bg", "relative_intensity": null, "raman_active": true, "kinetic_energy": "F 40%, Rb 27%, O 25%"}, {"frequency_cm-1": 96, "symmetry": "Bu (⊥ b)", "relative_intensity": 0, "raman_active": false, "kinetic_energy": "F 43%, Rb 36%, Mn 15%"}, {"frequency_cm-1": 103, "symmetry": "Ag", "relative_intensity": null, "raman_active": true, "kinetic_energy": "Rb 39%, F 33%, O 25%"}, {"frequency_cm-1": 107, "symmetry": "Bu (⊥ b)", "relative_intensity": 1, "raman_active": false, "kinetic_energy": "F 46%, Rb 29%, Mn 23%"}, {"frequency_cm-1": 112, "symmetry": "Bg", "relative_intensity": null, "raman_active": true, "kinetic_energy": "F 49%, Rb 28%, Mn 19%"}, {"frequency_cm-1": 116, "symmetry": "Au (∥ b)", "relative_intensity": 0, "raman_active": false, "kinetic_energy": "F 53%, Mn 36%"}, {"frequency_cm-1": 125, "symmetry": "Bg", "relative_intensity": null, "raman_active": true, "kinetic_energy": "F 66%, Rb 20%"}, {"frequency_cm-1": 128, "symmetry": "Ag", "relative_intensity": null, "raman_active": true, "kinetic_energy": "F 81%"}, {"frequency_cm-1": 132, "symmetry": "Au (∥ b)", "relative_intensity": 0, "raman_active": false, "kinetic_energy": "F 52%, Rb 23%, Mn 19%"}, {"frequency_cm-1": 142, "symmetry": "Ag", "relative_intensity": null, "raman_active": true, "kinetic_energy": "F 75%, Rb 19%"}, {"frequency_cm-1": 151, "symmetry": "Bu (⊥ b)", "relative_intensity": 0, "raman_active": false, "kinetic_energy": "F 61%, Mn 26%"}, {"frequency_cm-1": 160, "symmetry": "Au (∥ b)", "relative_intensity": 0, "raman_active": false, "kinetic_energy": "F 60%, O 27%"}, {"frequency_cm-1": 165, "symmetry": "Ag", "relative_intensity": null, "raman_active": true, "kinetic_energy": "F 60%, O 31%"}, {"frequency_cm-1": 168, "symmetry": "Au (∥ b)", "relative_intensity": 0, "raman_active": false, "kinetic_energy": "F 58%, O 30%"}, {"frequency_cm-1": 170, "symmetry": "Bu (⊥ b)", "relative_intensity": 0, "raman_active": false, "kinetic_energy": "F 59%, O 30%"}, {"frequency_cm-1": 177, "symmetry": "Bu (⊥ b)", "relative_intensity": 0, "raman_active": false, "kinetic_energy": "F 52%, O 32%"}, {"frequency_cm-1": 178, "symmetry": "Bg", "relative_intensity": null, "raman_active": true, "kinetic_energy": "F 77%, O 16%"}, {"frequency_cm-1": 181, "symmetry": "Au (∥ b)", "relative_intensity": 0, "raman_active": false, "kinetic_energy": "F 71%, O 18%"}, {"frequency_cm-1": 194, "symmetry": "Bg", "relative_intensity": null, "raman_active": true, "kinetic_energy": "F 75%, O 22%"}, {"frequency_cm-1": 200, "symmetry": "Bg", "relative_intensity": null, "raman_active": true, "kinetic_energy": "O 49%, F 42%", "motion": "shifts H₂O groups"}, {"frequency_cm-1": 202, "symmetry": "Ag", "relative_intensity": null, "raman_active": true, "kinetic_energy": "F 63%, O 30%"}, {"frequency_cm-1": 208, "symmetry": "Bu (⊥ b)", "relative_intensity": 2, "raman_active": false, "kinetic_energy": "F 42%, O 37%"}, {"frequency_cm-1": 212, "symmetry": "Au (∥ b)", "relative_intensity": 0, "raman_active": false, "kinetic_energy": "F 47%, O 43%"}, {"frequency_cm-1": 214, "symmetry": "Ag", "relative_intensity": null, "raman_active": true, "kinetic_energy": "F 67%, O 29%"}, {"frequency_cm-1": 219, "symmetry": "Au (∥ b)", "relative_intensity": 0, "raman_active": false, "kinetic_energy": "F 73%"}, {"frequency_cm-1": 226, "symmetry": "Bg", "relative_intensity": null, "raman_active": true, "kinetic_energy": "F 62%, O 27%"}, {"frequency_cm-1": 229, "symmetry": "Ag", "relative_intensity": null, "raman_active": true, "kinetic_energy": "F 63%, O 30%"}, {"frequency_cm-1": 230, "symmetry": "Bu (⊥ b)", "relative_intensity": 1, "raman_active": false, "kinetic_energy": "F 58%, Mn 27%"}, {"frequency_cm-1": 243, "symmetry": "Au (∥ b)", "relative_intensity": 0, "raman_active": false, "kinetic_energy": "F 67%, Mn 17%"}, {"frequency_cm-1": 247, "symmetry": "Bg", "relative_intensity": null, "raman_active": true, "kinetic_energy": "F 60%, O 24%"}, {"frequency_cm-1": 250, "symmetry": "Bu (⊥ b)", "relative_intensity": 2, "raman_active": false, "kinetic_energy": "F 67%, Mn 24%"}, {"frequency_cm-1": 250, "symmetry": "Ag", "relative_intensity": null, "raman_active": true, "kinetic_energy": "F 68%, O 28%"}, {"frequency_cm-1": 257, "symmetry": "Bu (⊥ b)", "relative_intensity": 9, "raman_active": false, "kinetic_energy": "F 69%, Mn 25%"}, {"frequency_cm-1": 262, "symmetry": "Bu (⊥ b)", "relative_intensity": 15, "raman_active": false, "kinetic_energy": "F 56%, Mn 25%, O 16%"}, {"frequency_cm-1": 272, "symmetry": "Au (∥ b)", "relative_intensity": 0, "raman_active": false, "kinetic_energy": "F 79%"}, {"frequency_cm-1": 273, "symmetry": "Ag", "relative_intensity": null, "raman_active": true, "kinetic_energy": "F 94%"}, {"frequency_cm-1": 276, "symmetry": "Bg", "relative_intensity": null, "raman_active": true, "kinetic_energy": "F 95%"}, {"frequency_cm-1": 278, "symmetry": "Bu (⊥ b)", "relative_intensity": 2, "raman_active": false, "kinetic_energy": "F 77%"}, {"frequency_cm-1": 283, "symmetry": "Au (∥ b)", "relative_intensity": 0, "raman_active": false, "kinetic_energy": "F 80%"}, {"frequency_cm-1": 285, "symmetry": "Ag", "relative_intensity": null, "raman_active": true, "kinetic_energy": "F 76%, O 16%"}, {"frequency_cm-1": 288, "symmetry": "Bg", "relative_intensity": null, "raman_active": true, "kinetic_energy": "F 62%, Mn 20%, O 16%"}, {"frequency_cm-1": 298, "symmetry": "Au (∥ b)", "relative_intensity": 0, "raman_active": false, "kinetic_energy": "F 75%"}, {"frequency_cm-1": 298, "symmetry": "Ag", "relative_intensity": null, "raman_active": true, "kinetic_energy": "F 81%"}, {"frequency_cm-1": 306, "symmetry": "Bg", "relative_intensity": null, "raman_active": true, "kinetic_energy": "F 45%, Mn 39%"}, {"frequency_cm-1": 306, "symmetry": "Au (∥ b)", "relative_intensity": 0, "raman_active": false, "kinetic_energy": "F 76%, Mn 20%"}, {"frequency_cm-1": 316, "symmetry": "Bu (⊥ b)", "relative_intensity": 4, "raman_active": false, "kinetic_energy": "F 67%, Mn 28%"}, {"frequency_cm-1": 355, "symmetry": "Bu (⊥ b)", "relative_intensity": 6, "raman_active": false, "kinetic_energy": "O 48%, Mn 27%, F 19%"}, {"frequency_cm-1": 370, "symmetry": "Au (∥ b)", "relative_intensity": 0, "raman_active": false, "kinetic_energy": "O 45%, Mn 38%"}, {"frequency_cm-1": 391, "symmetry": "Ag", "relative_intensity": null, "raman_active": true, "kinetic_energy": "F 70%, O 28%", "motion": "stretches Mn–F"}, {"frequency_cm-1": 392, "symmetry": "Bg", "relative_intensity": null, "raman_active": true, "kinetic_energy": "F 72%, O 24%", "motion": "stretches Mn–F"}, {"frequency_cm-1": 402, "symmetry": "Bg", "relative_intensity": null, "raman_active": true, "kinetic_energy": "F 88%", "motion": "stretches Mn–F"}, {"frequency_cm-1": 405, "symmetry": "Bu (⊥ b)", "relative_intensity": 1, "raman_active": false, "kinetic_energy": "F 82%", "motion": "stretches Mn–F"}, {"frequency_cm-1": 451, "symmetry": "Bu (⊥ b)", "relative_intensity": 6, "raman_active": false, "kinetic_energy": "F 58%, Mn 30%", "motion": "stretches Mn–F"}, {"frequency_cm-1": 453, "symmetry": "Au (∥ b)", "relative_intensity": 0, "raman_active": false, "kinetic_energy": "F 67%, Mn 30%", "motion": "stretches Mn–F"}, {"frequency_cm-1": 468, "symmetry": "Bg", "relative_intensity": null, "raman_active": true, "kinetic_energy": "H 78%", "motion": "turns H₂O groups"}, {"frequency_cm-1": 473, "symmetry": "Bu (⊥ b)", "relative_intensity": 30, "raman_active": false, "kinetic_energy": "H 67%, F 17%", "motion": "turns H₂O groups"}, {"frequency_cm-1": 521, "symmetry": "Ag", "relative_intensity": null, "raman_active": true, "kinetic_energy": "H 53%, F 44%", "motion": "turns H₂O groups"}, {"frequency_cm-1": 523, "symmetry": "Au (∥ b)", "relative_intensity": 1, "raman_active": false, "kinetic_energy": "H 56%, F 40%", "motion": "turns H₂O groups"}, {"frequency_cm-1": 554, "symmetry": "Ag", "relative_intensity": null, "raman_active": true, "kinetic_energy": "F 70%, H 28%", "motion": "stretches Mn–F"}, {"frequency_cm-1": 562, "symmetry": "Bg", "relative_intensity": null, "raman_active": true, "kinetic_energy": "F 99%", "motion": "stretches Mn–F"}, {"frequency_cm-1": 562, "symmetry": "Ag", "relative_intensity": null, "raman_active": true, "kinetic_energy": "F 87%", "motion": "stretches Mn–F"}, {"frequency_cm-1": 569, "symmetry": "Au (∥ b)", "relative_intensity": 0, "raman_active": false, "kinetic_energy": "F 59%, H 33%", "motion": "stretches Mn–F"}, {"frequency_cm-1": 572, "symmetry": "Au (∥ b)", "relative_intensity": 19, "raman_active": false, "kinetic_energy": "F 54%, Mn 43%", "motion": "stretches Mn–F"}, {"frequency_cm-1": 574, "symmetry": "Ag", "relative_intensity": null, "raman_active": true, "kinetic_energy": "F 55%, Mn 42%", "motion": "stretches Mn–F"}, {"frequency_cm-1": 588, "symmetry": "Bu (⊥ b)", "relative_intensity": 12, "raman_active": false, "kinetic_energy": "F 48%, Mn 39%", "motion": "stretches Mn–F"}, {"frequency_cm-1": 596, "symmetry": "Bg", "relative_intensity": null, "raman_active": true, "kinetic_energy": "F 48%, Mn 40%", "motion": "stretches Mn–F"}, {"frequency_cm-1": 611, "symmetry": "Au (∥ b)", "relative_intensity": 10, "raman_active": false, "kinetic_energy": "F 52%, Mn 38%", "motion": "stretches Mn–F"}, {"frequency_cm-1": 623, "symmetry": "Bu (⊥ b)", "relative_intensity": 1, "raman_active": false, "kinetic_energy": "F 55%, Mn 44%", "motion": "stretches Mn–F"}, {"frequency_cm-1": 713, "symmetry": "Ag", "relative_intensity": null, "raman_active": true, "kinetic_energy": "H 91%", "motion": "turns H₂O groups"}, {"frequency_cm-1": 732, "symmetry": "Au (∥ b)", "relative_intensity": 9, "raman_active": false, "kinetic_energy": "H 84%", "motion": "turns H₂O groups"}, {"frequency_cm-1": 736, "symmetry": "Bg", "relative_intensity": null, "raman_active": true, "kinetic_energy": "H 94%", "motion": "turns H₂O groups"}, {"frequency_cm-1": 738, "symmetry": "Bu (⊥ b)", "relative_intensity": 8, "raman_active": false, "kinetic_energy": "H 91%", "motion": "turns H₂O groups"}, {"frequency_cm-1": 769, "symmetry": "Ag", "relative_intensity": null, "raman_active": true, "kinetic_energy": "H 96%", "motion": "turns H₂O groups"}, {"frequency_cm-1": 769, "symmetry": "Bu (⊥ b)", "relative_intensity": 11, "raman_active": false, "kinetic_energy": "H 93%", "motion": "turns H₂O groups"}, {"frequency_cm-1": 782, "symmetry": "Au (∥ b)", "relative_intensity": 2, "raman_active": false, "kinetic_energy": "H 94%", "motion": "turns H₂O groups"}, {"frequency_cm-1": 793, "symmetry": "Bg", "relative_intensity": null, "raman_active": true, "kinetic_energy": "H 91%", "motion": "turns H₂O groups"}, {"frequency_cm-1": 1629, "symmetry": "Bu (⊥ b)", "relative_intensity": 3, "raman_active": false, "kinetic_energy": "H 93%", "motion": "bends H₂O groups"}, {"frequency_cm-1": 1631, "symmetry": "Bg", "relative_intensity": null, "raman_active": true, "kinetic_energy": "H 93%", "motion": "bends H₂O groups"}, {"frequency_cm-1": 1636, "symmetry": "Au (∥ b)", "relative_intensity": 7, "raman_active": false, "kinetic_energy": "H 93%", "motion": "bends H₂O groups"}, {"frequency_cm-1": 1639, "symmetry": "Ag", "relative_intensity": null, "raman_active": true, "kinetic_energy": "H 93%", "motion": "bends H₂O groups"}, {"frequency_cm-1": 3526, "symmetry": "Bu (⊥ b)", "relative_intensity": 32, "raman_active": false, "kinetic_energy": "H 96%", "motion": "stretches O–H"}, {"frequency_cm-1": 3530, "symmetry": "Bg", "relative_intensity": null, "raman_active": true, "kinetic_energy": "H 95%", "motion": "stretches O–H"}, {"frequency_cm-1": 3534, "symmetry": "Au (∥ b)", "relative_intensity": 32, "raman_active": false, "kinetic_energy": "H 96%", "motion": "stretches O–H"}, {"frequency_cm-1": 3536, "symmetry": "Ag", "relative_intensity": null, "raman_active": true, "kinetic_energy": "H 96%", "motion": "stretches O–H"}, {"frequency_cm-1": 3585, "symmetry": "Au (∥ b)", "relative_intensity": 0, "raman_active": false, "kinetic_energy": "H 93%", "motion": "stretches O–H antisymmetrically"}, {"frequency_cm-1": 3585, "symmetry": "Ag", "relative_intensity": null, "raman_active": true, "kinetic_energy": "H 93%", "motion": "stretches O–H antisymmetrically"}, {"frequency_cm-1": 3586, "symmetry": "Bu (⊥ b)", "relative_intensity": 100, "raman_active": false, "kinetic_energy": "H 93%", "motion": "stretches O–H antisymmetrically"}, {"frequency_cm-1": 3588, "symmetry": "Bg", "relative_intensity": null, "raman_active": true, "kinetic_energy": "H 93%", "motion": "stretches O–H antisymmetrically"}]}, "ground_state": {"method": "r²SCAN+U", "program": "dft", "energy_above_hull_meV_per_atom": 0, "magnetic_order": "ferrimagnetic"}, "notes_on_the_results": {"notes": ["The Born charges, as means over directions and each element's atoms, are 1.26 for Rb, 2.97 for Mn, −1.00 for O, 0.56 for H and −1.09 for F. A line's dipole needn't follow from the mean Born charges, since their principal values run from −1.29 to −0.63 for O, from 0.30 to 1.11 for H and from −1.95 to −0.64 for F.", "The remaining notes are on the crystal's structure and ground state.", "Its opposed Mn moments are equal, as in an antiferromagnet, and it counts as ferrimagnetic only because no symmetry relates their sites."]}, "run_times": {"this_property": ["r²SCAN+U finite-difference Γ-point phonons with their ground state (36 atoms, 30 k-points, spin-polarised): 14 min on 16 vCPUs (AMD EPYC).", "r²SCAN+U single point with Berry-phase polarisation, 55 runs (36 atoms, 75 k-points, spin-polarised): 25 to 70 s each on 16 vCPUs (AMD EPYC), summing to 51 min.", "HSE06 single point (36 atoms, 15 k-points, spin-polarised): 5.8 min on 16 vCPUs (AMD EPYC).", "HSE06 DFPT permittivity and Born charges with their ground state (36 atoms, 15 k-points, further k-points of its own for the field's response, spin-polarised): 6.8 min on 32 vCPUs (AMD EPYC).", "Together these used 23 vCPU-hours."]}}